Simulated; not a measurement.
{"step": "CH2CH* → C2H2* + H*", "face": "NiAl(110)", "about": "Part of a network of reactions for the thermal atomic layer deposition of NiAl on itself. The slab was cut from the crystal at rev-vdW-DF2's lattice (a = 2.881 Å), and is 6.2 Å thick, with its lowest 50% of atoms held and Al and Ni outermost. In rev-vdW-DF2 it had the lowest surface energy of 8 endings of 5 low-index faces that aren't polar, each in its smallest cell, at chemical potentials midway between those of the film's equilibria with its two neighbouring solids. In rev-vdW-DF2's tests of this slab with Cl, CO and an adatom, a finer k-mesh than the energies' moved an energy of adsorption by up to 0.02 eV (1.2%), a wider cell (where the site was the same) by 0.01 eV (1.1%), and more held layers by 0.04 eV (2.9%), where the percentages are of those energies' mean size.", "method": "Plane-wave PAW DFT in our DFT code. rev-vdW-DF2 made the structures and vibrations, from starts that learned potentials proposed, and r²SCAN+rVV10, optB88-vdW and RPBE are single points on those structures. optB88-vdW is close kin to rev-vdW-DF2, so their agreement shows little, and RPBE has no dispersion, so it binds large fragments too weakly. A star marks what is adsorbed. Each fragment is alone in its cell on a clean face, where a film that grows is crowded and rough. Energies are electronic, with no zero-point energy unless they say so. The slab is Al32Ni32, with its lowest 32 atoms held, in a cell of 0.94 nm² by 22.5 Å, with a dipole correction. Its k-mesh is 2×2 shifted for structures and 3×3 for energies, which are extrapolated from a Gaussian smearing of 0.2 eV. Each energy had a search for lower electronic states. rev-vdW-DF2's also tested for a magnet, and the other methods have spin only where it found one. Wavenumbers are with the slab held still, so by the reduced mass the stretch of a bond to one of its atoms is too low, by up to about half where that atom is much the lighter. Reactants and products are each at their lowest found, and apart, from runs that aren't among those timed here. Atoms count as bonded within 1.22 times the sum of their covalent radii plus 0.1 Å, and hollows of different stacking aren't told apart.", "search": "The learned potential PET-MAD began 18 scans and 40 guesses with the bonds half made, and refined the lowest, which it also tried at 24 other places. Another learned potential climbed from 32 copies of the lowest tops. DFT tried 3 of the lowest paths, and a lower one may exist. Moves between sites and conformers are taken to be faster than the step. One calculator jumped between all these structures, which is the likely cause of any warning on its trajectory's energy.", "known_errors": ["Against 15 barriers of small molecules on Ru, Rh, Ir and NiAl, derived from measurements (three are those of functionals that match molecular beams, one of them RPBE), the mean absolute error was 0.41 eV (46% of the mean size) in rev-vdW-DF2, 0.50 (55%) in r²SCAN+rVV10, 0.35 (39%) in optB88-vdW and 0.16 (18%) in RPBE. On average rev-vdW-DF2 put the 7 from the gas 0.56 eV (77%) too low, the 5 splittings on the surface 0.29 eV (31%) too low and the 3 recombinations 0.28 eV (22%) too high. In rev-vdW-DF2, 29 differences between them of over 0.2 eV (0.87 on average) were 58% off, and 86% had the right sign. So rev-vdW-DF2 missed our pass mark (0.2 eV and 25%, with differences under 50% off and 85% right in sign). RPBE met it. Trends between faces are barely tested. No measured case had a halogen, a precursor or a large ligand, or was on Mo or a silicide.", "A random 162 steps were searched again on PET-MAD alone, about three times as hard and from another seed. In rev-vdW-DF2 its top was over 0.1 eV lower (about 14% of a typical barrier) in 24, and that much higher in 11. Only 10 of the lower ones were converged saddles that lead to the products, and those were at most 0.5 eV lower.", "As a test of the program alone, VASP made r²SCAN+rVV10 single points on the same structures for 1099 steps of smaller fragments without spin. Its barriers differed from our DFT code's by a mean 0.004 eV (0.6% of their mean size), and by at most 0.03."], "outcome": "The top is a saddle that was converged on DFT's forces, with a negative curvature along its mode. DFT relaxations from its two sides gave the structures before and after it. Those could stop at 0.05 eV/Å, so either may be a shelf and no true minimum.", "top_above_the_reactants_eV": {"rev-vdW-DF2": 0.55, "r²SCAN+rVV10": 0.5, "optB88-vdW": 0.6, "RPBE": 0.65, "range": "0.15 eV, 26% of their mean size (0.10 eV without RPBE)"}, "reaction_energy_eV": {"rev-vdW-DF2": -0.33, "r²SCAN+rVV10": -0.47, "optB88-vdW": -0.28, "RPBE": -0.27, "range": "0.20 eV, 59% of their mean size (0.19 eV without RPBE)", "signs": "agree"}, "rates": {"about": "By transition-state theory, at kT/h over the highest in free energy of the top and the two sides, with no tunnelling, diffusion or count of equivalent paths. Where two fragments meet, a constant is per site, and is to be multiplied by both coverages. The adsorbate's atoms vibrate harmonically on a rigid slab, with imaginary modes and those under 50 cm⁻¹ raised to that, which understates the entropy of what is loosely bound.", "°C": [200, 300, 400], "forward": {"rev-vdW-DF2_zero_point_change_to_the_top_eV": -0.13, "rev-vdW-DF2_prefactor_over_the_top_at_300_°C_per_s": "4.5e+12", "log10_rate_constant_per_s": {"rev-vdW-DF2": [8.1, 9.0, 9.6], "r²SCAN+rVV10": [8.6, 9.4, 9.9], "optB88-vdW": [7.6, 8.5, 9.2], "RPBE": [7.1, 8.1, 8.8], "range": [1.5, 1.3, 1.1], "range_without_RPBE": [1.0, 0.9, 0.7]}}, "backward": {"rev-vdW-DF2_zero_point_change_to_the_top_eV": -0.01, "rev-vdW-DF2_prefactor_over_the_top_at_300_°C_per_s": "9.7e+12", "log10_rate_constant_per_s": {"rev-vdW-DF2": [3.7, 5.4, 6.5], "r²SCAN+rVV10": [2.7, 4.5, 5.8], "optB88-vdW": [3.7, 5.4, 6.5], "RPBE": [3.2, 4.9, 6.2], "range": [1.0, 0.9, 0.7], "range_without_RPBE": [1.0, 0.9, 0.7]}}}, "in_rev-vdW-DF2": {"apart": {"CH2CH*": "C to 1 Al and 2 Ni; C to 1 Ni", "C2H2*": "C to 1 Al and 2 Ni (×2)", "H*": "H to 1 Al and 2 Ni"}, "along_the_path": {"before": {"eV_against_the_top_on_the_structures_mesh": -0.47, "parting_C3–H4_Å": 1.1, "bonded": "C to 1 Al and 1 Ni; C to 1 Ni"}, "top": {"eV_against_the_top_on_the_structures_mesh": 0.0, "parting_C3–H4_Å": 1.66, "bonded": "C to 1 Al and 1 Ni; C to 1 Al and 2 Ni; H to 1 Ni"}, "after": {"eV_against_the_top_on_the_structures_mesh": -0.86, "parting_C3–H4_Å": 3.26, "bonded": "C to 1 Al and 2 Ni (×2); H to 1 Al and 2 Ni"}}, "at_the_top": {"bonds_to_the_slab_Å": {"C1–Al(s)": [1.98], "C1–Ni(s)": [2.02], "C3–Ni(s)": [2.04, 2.14], "C3–Al(s)": [2.23], "H4–Ni(s)": [1.49]}, "own_bonds_Å": {"C1–H2": 1.1, "C1–C3": 1.43, "C3–H5": 1.11}, "bader_charge_e": -1.34, "bader_charges_e": {"C1": -0.76, "H2": 0.03, "C3": -0.59, "H4": -0.05, "H5": 0.03}, "work_function_eV": {"clean": 4.89, "with_it": 4.54}, "d_band_centre_of_the_bonded_atoms_when_clean_eV": -1.53, "largest_move_of_a_slab_atom_Å": 0.27, "wavenumbers_cm-1": "736i 237 281 368 429 494 524 753 914 1026 1162 1186 1911 2899 2994", "structure_Å": "C1 0.00 0.00 1.44; H2 0.17 0.57 2.36; C3 0.57 -1.30 1.31; H4 -0.68 -2.39 1.42; H5 1.15 -1.68 2.17; Al(s) -1.42 0.26 0.08; Ni(s) 1.33 0.15 -0.07; Al(s) 2.08 -2.24 -0.04; Ni(s) -0.44 -2.43 -0.04"}}, "run_times": ["a search for a fragment's poses with the learned potential PET-MAD (69 atoms): 127 s on 16 vCPUs (AMD EPYC).", "a search for a step's saddles with the learned potential PET-MAD (69 atoms): 778 s on 16 vCPUs (AMD EPYC).", "rev-vdW-DF2 search for a saddle and its ends in our DFT code, with the learned potential PET-MAD choosing the steps (69 atoms): 655 s on 16 vCPUs (AMD EPYC).", "rev-vdW-DF2 relaxation of a slab in our DFT code (64 atoms): 23 s on 16 vCPUs (AMD EPYC).", "rev-vdW-DF2 single point on a slab in our DFT code, with a search for lower electronic states, 3 runs (64 to 69 atoms): 11 to 190 s each on 16 vCPUs (AMD EPYC).", "r²SCAN+rVV10 single point on a slab in our DFT code, with a search for lower electronic states, 2 runs (64 to 69 atoms): 71 to 122 s each on 16 vCPUs (AMD EPYC).", "optB88-vdW single point on a slab in our DFT code, with a search for lower electronic states, 2 runs (64 to 69 atoms): 18 to 29 s each on 16 vCPUs (AMD EPYC).", "RPBE single point on a slab in our DFT code, with a search for lower electronic states, 2 runs (64 to 69 atoms): 17 to 28 s each on 16 vCPUs (AMD EPYC).", "searches for saddles and their ends with a learned potential, and not DFT (69 atoms): 16 s on one shared H100.", "rev-vdW-DF2 force constants of an adsorbate by finite differences in our DFT code (69 atoms): 310 s on 16 vCPUs (AMD EPYC)."]}